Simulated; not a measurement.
{"formula": "C11H13BrN2O", "space_group": "P2_1", "property": "band gap", "method": {"name": "HSE06, without phonons or spin–orbit coupling, but for the values that name the coupling", "program": "dft", "known_error": "In our tests on crystals of molecules or rare-gas atoms, HSE06's gap was 2 to 4.6 eV narrower than our G₀W₀'s and 3.8 narrower than one measured band gap, though 0.3 above one edge of absorption."}, "notes": ["HSE06's band edges were sought on its k-mesh, at points where the ground state's bands lie at or near their edges, and where its own levels pointed to a narrower gap. So a place that symmetry doesn't fix is usually taken from those bands, and is only rough.", "Coordinates of k are in the reciprocal axes of the conventional cell."], "values": {"band_gap_eV": 4.93, "gap_type": "indirect", "valence_top_at": "Γ", "conduction_bottom_at": "near k = (0.38, 0.04, 0.46)", "least_direct_gap_eV": 4.99, "least_direct_gap_at": "zone-boundary point k = (0, 0, 0.5)", "band_gap_with_spin_orbit_eV": 4.92}, "structure": {"cell": {"a": 7.212, "b": 8.114, "c": 9.161, "beta": 91.28}, "sites": [["C", "2a", 0.0128, 0, 0.1292], ["C", "2a", 0.0775, 0.8346, 0.4357], ["C", "2a", 0.1039, 0.3828, 0.6365], ["C", "2a", 0.1114, 0.8766, 0.5817], ["C", "2a", 0.1416, 0.514, 0.989], ["C", "2a", 0.214, 0.7494, 0.3613], ["C", "2a", 0.2676, 0.4321, 0.8748], ["C", "2a", 0.2771, 0.8348, 0.6525], ["C", "2a", 0.382, 0.7079, 0.4295], ["C", "2a", 0.3987, 0.2998, 0.9291], ["C", "2a", 0.4113, 0.7522, 0.5742], ["H", "2a", 0.0246, 0.1148, 0.1927], ["H", "2a", 0.0061, 0.9438, 0.6405], ["H", "2a", 0.1505, 0.9584, 0.0991], ["H", "2a", 0.1197, 0.4343, 0.0831], ["H", "2a", 0.142, 0.507, 0.5986], ["H", "2a", 0.1831, 0.637, 0.0235], ["H", "2a", 0.1903, 0.7162, 0.248], ["H", "2a", 0.2136, 0.2995, 0.6002], ["H", "2a", 0.2055, 0.1376, 0.8693], ["H", "2a", 0.3032, 0.8637, 0.7665], ["H", "2a", 0.3471, 0.5252, 0.8158], ["H", "2a", 0.4007, 0.0452, 0.9561], ["H", "2a", 0.4868, 0.6411, 0.3706], ["O", "2a", 0.4498, 0.836, 0.0127], ["N", "2a", 0.0998, 0.3753, 0.7945], ["N", "2a", 0.3359, 0.1467, 0.9119], ["Br", "2a", 0.3615, 0.1949, 0.3294]], "relaxed_in": "r²SCAN+rVV10", "starting_structure": "a measured one from the Crystallography Open Database"}, "ground_state": {"method": "r²SCAN+rVV10", "program": "dft", "energy_above_hull_meV_per_atom": 234, "band_gap_eV": 4.01, "magnetic_order": "none"}, "notes_on_the_results": {"notes": ["The gap with spin–orbit coupling is HSE06's, less the 0.01 eV that the coupling takes from the gap in r²SCAN on this structure."]}, "run_times": {"this_property": ["HSE06 single point with band energies (56 atoms, 12 k-points, bands at 9 k-points): 43 s on 16 vCPUs (AMD EPYC).", "r²SCAN single point, 2 runs (56 atoms): 14 s (24 k-points) and 15 s (72 k-points) on 16 vCPUs.", "r²SCAN single point with band energies, 3 runs (56 atoms, 24 k-points): from 14 s (bands at 10 k-points) to 23 s (bands at 60 k-points) on 16 vCPUs (AMD EPYC), summing to 55 s.", "r²SCAN+SOC single point with band energies (56 atoms, 24 k-points, with a search for the band edges over many further k-points): 2.8 min on 16 vCPUs (Intel Xeon).", "Together these used 79 vCPU-minutes.", "Of these, the runs added for a study of the band edges with spin–orbit coupling (methods run: r²SCAN, r²SCAN+SOC) used 67 vCPU-minutes.", "A calculation may also rest on runs that weren't added for it."]}}